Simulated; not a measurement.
{"film": "amorphous SiOₓ with x = 1.5", "guest": "Cd", "charge": "0", "method": "Plane-wave PAW DFT in our DFT code, at Γ, in fixed periodic cells with one added atom of the guest. Many starts were proposed by a learned potential, and r²SCAN found every structure here, with a cutoff of 330 eV, coarse grids and a held total spin. Energies are single points at those structures, with a free spin and the program's search for lower electronic states, in r²SCAN, r²SCAN+rVV10 and PBEsol at 570 eV, and in HSE06 and DD-PBE0 at 510 eV. (The cutoffs are smooth, and the program's warnings quote their upper ends, 10% higher.) Another method may prefer another site, spin or path than r²SCAN's. DD-PBE0 is PBE0 with 1/ε∞ of exact exchange, here 0.39. A full shell with a wide gap was tested for a magnetic state only in r²SCAN. There is no spin–orbit coupling, and no thermal or zero-point term. A cell's highest filled and lowest empty Kohn–Sham levels are given where they lie at the guest, shifted for its images, which can put them outside the gap.", "cells": "The film is modelled by 5 periodic cells, with no surface, which were chosen from 12 for a low energy and a wide gap. Each was built from chosen groups, with no dangling bond, by Wooten, Winer and Weaire's bond switching on our own rough springs, at a chosen 2.2 g/cm³, so its chemistry is assumed, and a deposited film has more defects. The learned potential PET-MAD-S 1.6 then relaxed each, with or without a brief anneal, and kept whichever of 60 or more local disturbances lowered it, and r²SCAN+rVV10 relaxed it to zero stress. This record uses 2 of them.", "check_against_measurements": "This film and charge haven't been checked. In the method's main check, which it missed, singly charged ions' barriers in SiO₂ and As₂Se₃ were about a quarter too low. Six looser comparisons were from 56% too low to 31% too high, and four disputed or doubtful measurements were missed by factors of 2 to 9.", "known_errors": "Cells' barriers scatter by a median 21% of their mean. A missed chain leaves a barrier too high, and a missed site too low. Searched twice as hard from another seed, 11 barriers under 2.8 eV moved by a mean of 7% (37% at worst). Higher ones are usually too high: 11 moved by a mean of 12% (39% at worst), mostly downwards. The RPA, at r²SCAN's structures, differed from 113 full shells' barriers by a mean of 4%, and VASP's r²SCAN from 14 barriers by 1%. In cells four times as large, 9 barriers at charge +1 moved by a mean of 1.4%, and 3 other saddles weren't found again. Real films have rarer and deeper traps, and other defects, than a few small cells do.", "film_alone": {"atoms_in_a_cell": {"Si": 44, "O": 66}, "density_g_per_cm3": 2.22, "r²SCAN_permittivity_at_Γ_as_a_median_of_three_cells": {"static": 4.45, "optical": 2.58}, "gap_at_Γ_eV": {"r²SCAN": 3.25, "r²SCAN+rVV10": 3.2, "PBEsol": 2.83, "HSE06": 4.02, "DD-PBE0": 5.84}}, "definitions": "A cell's barrier is the highest top on the lowest chain of hops found that takes the guest from its lowest site to a site at least 10 Å away, and counts from the lowest site. The search, in r²SCAN, pulled the guest from the low sites in many directions, ran elastic bands between some of them, converged the saddles that mattered, and relaxed to both sides of each. The other methods were run only at the first site and r²SCAN's one or two highest tops, so they can miss their own highest. It's that atom's own barrier, with no field and no other defect. The charge is the whole cell's, and the barrier has no correction for its images. The film's strain energy is that of its atoms as they stand, with the guest taken away, over the untouched film. Its lasting change compares the last site with the first, each emptied and relaxed. Two of the film's atoms count as bonded up to 0.33 Å over their covalent radii's sum, unless both are Si, Ge, B or P and they share two or more N, O or C neighbours. A bond is listed as broken or made only if their distance also changes by over 0.5 Å, and a metal's contacts with metals, Si or Ge aren't listed.", "this_charge's_mean_energy_over_the_stablest_at_mid-gap_eV": {"r²SCAN": 0.0, "HSE06": 0.0}, "mean_barrier_eV": {"r²SCAN": 1.71, "r²SCAN+rVV10": 1.69, "PBEsol": 1.48, "HSE06": 1.85, "DD-PBE0": 1.92}, "methods_spread_percent_of_r²SCAN's": 26, "methods_agree_on_the_cells'_order": true, "rates": {"about": "log₁₀ of the rate a second of such a move, from each method's mean barrier, with an assumed prefactor of 10¹³ a second, no field, and the film and the charge unchanged. An error of 0.2 eV is 1.5 powers of ten at 400 °C.", "100 °C": {"r²SCAN": -10.1, "r²SCAN+rVV10": -9.8, "PBEsol": -7.0, "HSE06": -12.0, "DD-PBE0": -12.9, "r²SCAN's_slowest_and_fastest_cells": [-11.9, -8.4]}, "400 °C": {"r²SCAN": 0.2, "r²SCAN+rVV10": 0.3, "PBEsol": 1.9, "HSE06": -0.9, "DD-PBE0": -1.4, "r²SCAN's_slowest_and_fastest_cells": [-0.8, 1.2]}}, "by_cell": {"cell 1": {"search": "168 pulls and 8 bands met 36 sites and 15 converged saddles, in 5,159 force calls, of which the last 3,622 gained little or nothing.", "barrier_eV": {"r²SCAN": 1.84, "r²SCAN+rVV10": 1.81, "PBEsol": 1.59, "HSE06": 2.03, "DD-PBE0": 2.13}, "r²SCAN": {"lowest_site": {"film's_bonds_changed": "none", "neighbours_Å": "none (the nearest is O at 3.06)", "cell's_moment_μB": 0, "highest_filled_level": {"over_the_film's_valence_edge_eV": 0.74, "share_on_the_guest": 0.71}, "film's_strain_energy_eV": 0.03, "atoms_within_3.6_Å_of_the_guest_xyz": "O -1.82 -1.89 -1.57; O 3.04 0.60 -0.84; O -1.94 1.92 -1.75; O 1.92 -2.50 1.25; O 0.27 2.07 2.68; O 2.40 2.19 1.09; Si -1.36 1.17 -3.09; Si -1.55 -1.17 -3.02"}, "highest_top": {"distance_from_the_lowest_site_Å": 6.9, "film's_bonds_changed_since_then": "none", "neighbours_Å": "O 2.56, O 2.58, O 2.63, Si 2.76, Si 2.84, Si 2.95", "cell's_moment_μB": 0, "highest_filled_level": {"over_the_film's_valence_edge_eV": 0.87, "share_on_the_guest": 0.4}, "film's_strain_energy_eV": 0.88, "atoms_within_3.6_Å_of_the_guest_xyz": "O 2.05 0.39 1.49; O -2.05 -0.31 1.54; O 1.11 -1.11 -2.11; Si -2.61 -0.89 0.06; Si 0.83 0.43 -2.68; Si 1.22 2.34 -1.31; Si 2.26 1.81 0.66; Si -1.00 -0.84 2.70; O -2.88 0.33 -0.99; Si 1.28 -0.10 2.87; Si -1.49 -2.75 -0.70; Si 0.38 -2.58 -2.09; O -0.70 0.52 -3.26; O 0.04 3.40 -0.87"}, "hops": [{"top_eV": 1.79, "neighbours_at_the_top_Å": "O 2.51", "next_site_eV": 1.12, "neighbours_there_Å": "O 2.46, Si 2.81, Si 2.82, Si 3.14", "guest_moves_Å": 4.5, "film's_largest_move_Å": 0.4}, {"top_eV": 1.84, "neighbours_at_the_top_Å": "O 2.56, O 2.58, O 2.63, Si 2.76, Si 2.84, Si 2.95", "next_site_eV": 0.34, "neighbours_there_Å": "none (the nearest is O at 2.88)", "guest_moves_Å": 6.0, "film's_largest_move_Å": 0.4, "lesser_sites_passed": 1}], "film's_bonds_changed_at_the_end": "none", "lasting_change_in_the_film_eV": 0.0}}, "cell 2": {"search": "165 pulls and 5 bands met 33 sites and 11 converged saddles, in 5,783 force calls, until nothing was left to try.", "barrier_eV": {"r²SCAN": 1.58, "r²SCAN+rVV10": 1.56, "PBEsol": 1.37, "HSE06": 1.68, "DD-PBE0": 1.71}, "r²SCAN": {"lowest_site": {"film's_bonds_changed": "none", "neighbours_Å": "none (the nearest is O at 2.93)", "cell's_moment_μB": 0, "film's_strain_energy_eV": 0.07, "atoms_within_3.6_Å_of_the_guest_xyz": "O 2.82 -0.48 -0.61; O -2.10 0.54 2.08; Si -2.31 -1.11 1.92; O -2.86 -1.54 0.42; Si 2.97 -1.07 0.94; O 1.66 -0.48 -2.97; O -1.68 2.41 -1.88; Si 2.30 0.53 2.60; O -3.29 0.44 -1.15; O 1.05 3.25 1.07"}, "highest_top": {"distance_from_the_lowest_site_Å": 5.3, "film's_bonds_changed_since_then": "none", "neighbours_Å": "O 2.60, O 2.69, Si 3.01, Si 3.14", "cell's_moment_μB": 0, "highest_filled_level": {"over_the_film's_valence_edge_eV": 0.88, "share_on_the_guest": 0.57}, "film's_strain_energy_eV": 0.62, "atoms_within_3.6_Å_of_the_guest_xyz": "O -2.19 -1.10 0.85; O -1.29 1.15 2.06; O 1.47 0.43 -2.38; O 2.70 1.11 -0.16; O 1.02 2.27 1.62; Si 2.69 0.03 -1.36; O 2.53 -1.50 -0.86; Si -2.40 -0.02 2.00; Si -0.58 -2.63 -1.62; O -0.57 -1.46 -2.79; Si -2.14 -2.48 0.02; Si 1.58 -2.83 -0.79; Si -0.45 2.56 2.29; Si 2.57 2.07 1.14; Si 0.62 -0.52 -3.41"}, "hops": [{"top_eV": 1.58, "neighbours_at_the_top_Å": "O 2.60, O 2.69, Si 3.01, Si 3.14", "next_site_eV": 0.35, "neighbours_there_Å": "none (the nearest is O at 2.93)", "guest_moves_Å": 6.9, "film's_largest_move_Å": 0.3, "lesser_sites_passed": 1}, {"top_eV": 1.46, "neighbours_at_the_top_Å": "O 2.58, O 2.68", "next_site_eV": 1.06, "neighbours_there_Å": "O 2.46, Si 2.93, Si 2.94", "guest_moves_Å": 5.1, "film's_largest_move_Å": 0.6, "lesser_sites_passed": 1}], "film's_bonds_changed_at_the_end": "none", "lasting_change_in_the_film_eV": 0.0}}}, "doubts": ["Some of these results are doubtful; see the notes after them."], "notes_on_the_results": {"doubts": ["In cell 2 a clearly lower chain goes 9.5 Å, so the barrier depends much on the distance that is asked."]}, "run_times": ["further relaxations at one charge, in r²SCAN at the searches' cutoff, in our DFT code, 2 runs (111 atoms): 84 to 89 s each on one H100.", "a stretch of the search for hops, in r²SCAN at the searches' cutoff, in our DFT code, 2 runs (111 atoms): 508 to 544 s each on one H100.", "single points in r²SCAN, with the search for lower states, in our DFT code, 4 runs (110 to 111 atoms): 183 to 244 s each on 8 vCPUs (AMD EPYC 9755).", "single points in r²SCAN, then r²SCAN+rVV10, then PBEsol, with the search for lower states, in our DFT code, 6 runs (111 atoms): 94 to 136 s each on 8 vCPUs (AMD EPYC 9755).", "single points in HSE06, then DD-PBE0, with the search for lower states, in our DFT code, 6 runs (111 atoms): 14 to 21 s each on one H100.", "relaxations of the film with the guest taken out, in r²SCAN at the searches' cutoff, in our DFT code, 2 runs (110 atoms): 169 to 188 s each on 4 vCPUs (AMD EPYC 9755)."]}